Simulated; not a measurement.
{"formula": "LaTeF", "space_group": "P-6m2", "property": "electronic permittivity and Born charges", "method": {"name": "HSE06 perturbation theory, with the ions held, on the structure from r²SCAN", "program": "dft", "known_error": "In our tests of HSE06 on 19 crystals without moments, the electronic permittivity was typically 2% from the measured one, and at worst 35% too low."}, "notes": ["The indices and the reflectance, at normal incidence, hold well below the gap and above the vibrations, and the polarisability is by Clausius and Mossotti's relation. A single permittivity is a mean over directions, and the single index and the reflectance follow from the mean electronic permittivity. The principal indices are listed lowest first, and the birefringence is their spread.", "Tensors have x along a and y in the plane of a and b, and a Born tensor is that of the atom at its site's listed position, with a row for each direction of the field.", "The structure's stability wasn't tested in HSE06.", "The values leave out spin–orbit coupling.", "The remaining notes are on the crystal's structure and ground state.", "With spin–orbit coupling a gap in r²SCAN is usually too narrow, so it needn't be nearer the real one than the gap without."], "caution": "Some of these results are doubtful; see the notes after them.", "values": {"electronic_permittivity": 6.64, "refractive_index": 2.58, "principal_refractive_indices": [2.532, 2.532, 2.665], "birefringence": 0.133, "reflectance_below_the_gap": 0.194, "electronic_polarisability_Å3_per_formula_unit": 11.4, "electronic_permittivity_tensor": [[6.41, 0, 0], [0, 6.41, 0], [0, 0, 7.1]], "born_charges_e": [{"site": "La", "mean": 4.24, "tensor": [[4.14, 0, 0], [0, 4.14, 0], [0, 0, 4.45]]}, {"site": "Te", "mean": -2.32, "tensor": [[-1.96, 0, 0], [0, -1.96, 0], [0, 0, -3.04]]}, {"site": "F", "mean": -1.92, "tensor": [[-2.18, 0, 0], [0, -2.18, 0], [0, 0, -1.41]]}]}, "structure": {"cell": {"a": 4.307, "c": 4.554}, "sites": [["La", "1a", 0, 0, 0], ["Te", "1d", "1/3", "2/3", 0.5], ["F", "1e", "2/3", "1/3", 0]], "relaxed_in": "r²SCAN", "starting_structure": "a calculated one from the Alexandria database"}, "ground_state": {"method": "r²SCAN", "program": "dft", "energy_above_hull_meV_per_atom": 0, "magnetic_order": "none"}, "notes_on_the_results": {"notes": ["Where the gap without exact exchange is narrow or closed, as it is here, HSE06's electronic permittivity can be far off.", "The remaining notes are on the crystal's structure and ground state.", "At its size, the gap in r²SCAN is typically 20 to 40% too narrow, by our tests, and can be under half the real one."]}, "run_times": {"this_property": ["HSE06 single point (3 atoms, 5×5×5 k-mesh): 7 s on 16 vCPUs (Intel Xeon).", "HSE06 DFPT permittivity and Born charges with their ground state (3 atoms, 5×5×5 k-mesh, 800-point k-mesh for the field's response in a reduced basis, 1,440-point k-mesh for the sum of the electric susceptibility, 3×3×3 k-mesh for the exact exchange in that response): 2.6 min on 16 vCPUs (Intel Xeon).", "Together these used 43 vCPU-minutes."]}}